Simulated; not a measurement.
{"formula": "SrCo2(AsO4)2", "space_group": "P-1", "property": "Bader charges", "method": {"name": "r²SCAN+U (U = 2.3 eV on Co), with Bader's analysis of the density", "program": "our DFT code", "known_error": "In our tests on over 100 crystals, our DFT code's and VASP's mean charges of an element differed by 0.01 e in the median, and by about 0.3 e at most, in perchlorates, where our DFT code's match a calculation with all the electrons."}, "notes": ["A Bader charge is not an oxidation state: in a salt it's usually smaller, and in an alloy it also counts how the atoms share the space.", "Our own script averages the atoms' charges, and gives any maximum of the density on a bond between two like atoms of a non-metal or metalloid to those atoms.", "The remaining notes are on the crystal's structure and ground state.", "In our tests on oxides, the gap in r²SCAN with a U missed measured ones by 0.5 eV on average, and was about as often too wide as too narrow.", "r²SCAN+U can choose the wrong magnetic order, or give one to a crystal that really has none."], "structure": {"cell": {"a": 5.676, "b": 7.008, "c": 9.482, "alpha": 106.72, "beta": 106.86, "gamma": 98.77}, "sites": [["Sr", "2i", 0.1946, 0.2433, 0.4495], ["Co", "2i", 0.0835, 0.8011, 0.9427], ["Co", "2i", 0.3322, 0.2411, 0.8515], ["As", "2i", 0.1585, 0.6815, 0.2605], ["As", "2i", 0.4566, 0.7766, 0.7972], ["O", "2i", 0.0397, 0.319, 0.9148], ["O", "2i", 0.0526, 0.8416, 0.3841], ["O", "2i", 0.1009, 0.4418, 0.2642], ["O", "2i", 0.2487, 0.9309, 0.8078], ["O", "2i", 0.2383, 0.0757, 0.1341], ["O", "2i", 0.3802, 0.6282, 0.6108], ["O", "2i", 0.4134, 0.657, 0.9252], ["O", "2i", 0.4721, 0.7703, 0.2956]], "relaxed_in": "r²SCAN+U (U = 2.3 eV on Co)", "starting_structure": "a calculated one from the Materials Project"}, "values": {"mean_charges_e": {"Sr": 1.71, "Co": 1.43, "As": 2.8, "O": -1.27}, "mean_basin_volumes_Å3": {"Sr": 17.3, "Co": 9.8, "As": 7.6, "O": 14.4}}, "ground_state": {"method": "r²SCAN+U", "program": "our DFT code", "energy_above_hull_meV_per_atom": 0, "magnetic_order": "antiferromagnetic"}, "run_times": {"this_property": ["Our DFT code, r²SCAN+U single point with Bader charges (52 atoms, 72 k-points, spin-polarised): 5.5 min on 16 vCPUs (AMD EPYC)."]}}